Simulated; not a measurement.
{"formula": "Y3RuO7", "space_group": "Amm2", "property": "electric field gradients and quadrupole couplings", "method": {"name": "r²SCAN", "program": "dft", "known_error": "In our tests on 74 crystals, none a known magnet or with a U, 83 quadrupole couplings lay typically 10% from the measured ones, but small ones can be far off, and in four salts with nearly degenerate d orbitals Fe's Mössbauer splittings were mostly 1.6 to 3 times too large."}, "notes": ["The gradients are for atoms at rest. Vzz is the tensor's principal value of largest size. A coupling is the size of eQVzz/h, for the isotope's tabulated quadrupole moment Q (Stone, IAEA, INDC(NDS)-0833, 2021). A site's number counts its element's sites in the structure's order.", "The gradients are those of the magnetic state, whose order, uneven filling of the orbitals or slight distortion can give a site a gradient or an asymmetry that the structure's symmetry forbids. Where it makes a site's atoms differ, the largest is given. An NQR line leaves out the hyperfine field of that order, which would split it.", "The remaining notes are on the crystal's structure and ground state.", "r²SCAN can choose the wrong magnetic order, or give one to a crystal that really has none."], "caution": "Some of these results are doubtful; see the notes after them.", "structure": {"cell": {"a": 7.319, "b": 10.437, "c": 7.344}, "sites": [["Y", "4c", 0.2477, 0, 0], ["Y", "4d", 0, 0.2228, 0.3244], ["Y", "4e", 0.5, 0.2297, 0.7377], ["Ru", "4c", 0.2514, 0, 0.5339], ["O", "2a", 0, 0, 0.4536], ["O", "2b", 0.5, 0, 0.6233], ["O", "4d", 0, 0.1344, 0.0525], ["O", "4e", 0.5, 0.1326, 0.0079], ["O", "8f", 0.2139, 0.1274, 0.7287], ["O", "8f", 0.289, 0.1305, 0.3552]], "relaxed_in": "r²SCAN", "starting_structure": "a guess, made by putting other elements into another crystal's structure, and relaxing or resizing it with learned potentials"}, "values": {"sites": {"Y1": {"Vzz_1e21_V_per_m2": 13.0, "asymmetry": 0.69}, "Y2": {"Vzz_1e21_V_per_m2": 10.2, "asymmetry": 0.81}, "Y3": {"Vzz_1e21_V_per_m2": -10.3, "asymmetry": 0.94}, "Ru": {"Vzz_1e21_V_per_m2": 6.23, "asymmetry": 0.34, "isotope": "101Ru", "quadrupole_coupling_size_MHz": 69.3, "highest_NQR_line_MHz": 20.3}, "O1": {"Vzz_1e21_V_per_m2": 7.71, "asymmetry": 0.16, "Vzz_axis": "along a", "isotope": "17O", "quadrupole_coupling_size_MHz": 4.77, "highest_NQR_line_MHz": 1.43}, "O2": {"Vzz_1e21_V_per_m2": 7.99, "asymmetry": 0.08, "Vzz_axis": "along a", "isotope": "17O", "quadrupole_coupling_size_MHz": 4.94, "highest_NQR_line_MHz": 1.48}, "O3": {"Vzz_1e21_V_per_m2": -1.5, "asymmetry": 0.83, "Vzz_axis": "at 36° to its shortest bond (to Y)", "isotope": "17O", "quadrupole_coupling_size_MHz": 0.93, "highest_NQR_line_MHz": 0.253}, "O4": {"Vzz_1e21_V_per_m2": 1.31, "asymmetry": 0.49, "Vzz_axis": "along a", "isotope": "17O", "quadrupole_coupling_size_MHz": 0.811, "highest_NQR_line_MHz": 0.233}, "O5": {"Vzz_1e21_V_per_m2": 5.4, "asymmetry": 0.18, "Vzz_axis": "towards a neighbouring Ru", "isotope": "17O", "quadrupole_coupling_size_MHz": 3.34, "highest_NQR_line_MHz": 0.996}, "O6": {"Vzz_1e21_V_per_m2": 5.68, "asymmetry": 0.2, "Vzz_axis": "towards a neighbouring Ru", "isotope": "17O", "quadrupole_coupling_size_MHz": 3.51, "highest_NQR_line_MHz": 1.05}}}, "ground_state": {"method": "r²SCAN", "program": "dft", "energy_above_hull_meV_per_atom": 0, "magnetic_order": "antiferromagnetic"}, "notes_on_the_results": {"notes": ["By Löwdin's projections, O1's p orbital along the axis of Vzz holds 1.52 electrons, and the two across it 1.71 each on average; O2's p orbital along the axis of Vzz holds 1.51 electrons, and the two across it 1.71 each on average; O6's p orbital along the axis of Vzz holds 1.55 electrons, and the two across it 1.70 each on average. These counts move charge from anions to cations, so they compare only between sites with like neighbours, and to about 0.03 electron. In our tests such counts followed large changes of a gradient, but not always those of about 10%.", "Where the asymmetry is near 1, Vzz's sign and axis say little.", "The remaining notes are on the crystal's structure and ground state.", "The crystal's relaxation began in space group Cmcm with 22 atoms in the primitive cell, and didn't keep that symmetry.", "The pattern of the opposed spins is in doubt, since the order that was lowest in rougher runs seems to lack a change of structure by which the ground state gained.", "Without a U, the gap in r²SCAN of a compound with moments on an open d shell can be several times too narrow.", "The ground state leaves out spin–orbit coupling, which is strong on Ru, and can change or remove the moments, and with them the order and any gap."]}, "run_times": {"this_property": ["r²SCAN single point with electric field gradients (44 atoms, 96 k-points, spin-polarised): 4.9 min on 16 vCPUs (AMD EPYC).", "r²SCAN single point (44 atoms, 96 k-points, spin-polarised): 4.1 min on 16 vCPUs (AMD EPYC).", "Together these used 2.4 vCPU-hours."]}}